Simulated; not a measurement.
{"formula": "CaPdCu2Si", "space_group": "Imm2", "property": "relaxed structure and formation energy", "method": {"name": "r²SCAN", "program": "dft", "known_error": "On alloys and other crystals with few anions or none in our tests, it missed measured formation enthalpies by 0.05 eV per atom and volumes by 1.5% on average. Its competing phases and elements may have used any of our builds. Put on one zero, their energies agreed within 0.13 meV per atom in nine of ten, but about one magnetic run in fifty ended in another state."}, "notes": ["The hull is built from a list of measured and predicted phases of these elements, in the same method. Most of those were relaxed by a learned potential and then loosely by DFT, which in a few left the potential's cell as it was.", "In our tests the cohesive energies of 22 transition metals missed by 0.4 eV per atom on average, and a compound carries its elements' errors in proportion.", "The states at the Fermi level are averaged over about 0.1 eV.", "A label such as Cu1 counts that element's sites, in the structure's order.", "The formation energy is relative to fcc Ca, fcc Pd (ferromagnetic in r²SCAN, unlike the real metal; the moments lower that metal by about 10 meV per Pd atom), fcc Cu and diamond Si.", "Our list of phases has no other structure of this formula, so none was compared."], "values": {"formation_energy_eV_per_atom": -0.403, "energy_above_hull_meV_per_atom": 96, "cohesive_energy_eV_per_atom": 4.13, "band_gap_eV": 0.0, "states_at_fermi_level_per_eV_per_atom": 0.4, "unenhanced_sommerfeld_coefficient_mJ_per_K2_per_mol_of_atoms": 0.95, "density_g_per_cm3": 6.02, "volume_Å3_per_atom": 16.63, "magnetic_order": "none", "dimensions_of_bonding": 3, "is_polar": true, "nearest_neighbours_Å": {"Cu–Si": 2.31, "Pd–Si": 2.36, "Ca–Cu": 3.04}, "neighbours": {"Ca": "8 Cu (4 at 3.04, 2 at 3.19 and 2 at 3.32 Å), 4 Si at 3.12 Å and 4 Pd (2 at 3.24 and 2 at 3.27 Å)", "Pd": "2 Si at 2.36 Å, 6 Cu (2 at 2.55 and 4 at 2.85 Å) and 4 Ca (2 at 3.24 and 2 at 3.27 Å)", "Cu1": "1 Si at 2.31 Å, 2 Cu at 2.52 Å, 2 Pd at 2.55 Å and 4 Ca at 3.04 Å", "Cu2": "2 Si at 2.39 Å, 2 Cu at 2.52 Å, 4 Pd at 2.85 Å and 4 Ca (2 at 3.19 and 2 at 3.32 Å)", "Si": "3 Cu (1 at 2.31 and 2 at 2.39 Å), 2 Pd at 2.36 Å and 4 Ca at 3.12 Å"}, "shortest_distances_of_other_pairs_Å": {"Ca–Ca": 3.97, "Pd–Pd": 3.97, "Si–Si": 3.97}, "lowest_mixture_of_other_formulas": [{"formula": "Ca5Pd6Si6", "space_group": "Im-3m", "share_of_atoms": 0.34, "formation_energy_eV_per_atom": -0.836, "structure_is_by_analogy": true}, {"formula": "Cu", "share_of_atoms": 0.32}, {"formula": "Ca4Pd4Si3", "space_group": "C2/c", "share_of_atoms": 0.22, "formation_energy_eV_per_atom": -0.845, "structure_is_from": "the Materials Project"}, {"formula": "CaCu4Si", "space_group": "Cmmm", "share_of_atoms": 0.12, "formation_energy_eV_per_atom": -0.246, "structure_is_from": "our own calculations"}], "energy_above_that_mixture_meV_per_atom": 96}, "structure": {"cell": {"a": 3.968, "b": 4.1, "c": 10.224}, "sites": [["Ca", "2a", 0, 0, 0], ["Pd", "2b", 0, 0.5, 0.249], ["Cu", "2a", 0, 0, 0.3976], ["Cu", "2b", 0, 0.5, 0.7448], ["Si", "2a", 0, 0, 0.6238]], "relaxed_in": "r²SCAN", "before_relaxation": {"source": "a calculated one from the Alexandria database", "space_group": "Imm2", "cell": {"a": 3.999, "b": 4.099, "c": 10.417}, "sites": [["Ca", "2a", 0, 0, 0], ["Pd", "2b", 0, 0.5, 0.2474], ["Cu", "2a", 0, 0, 0.399], ["Cu", "2b", 0, 0.5, 0.7446], ["Si", "2a", 0, 0, 0.6223]]}}, "notes_on_the_results": {"notes": ["DFT reaches this structure both by itself and after a learned potential has taken the relaxation's first steps. No distortion of lower symmetry was looked for, except any that an order of spins or orbitals brings, so the crystal may be unstable against one.", "No lower state came from starting with parallel or opposed spins."]}, "run_times": {"relaxation_and_ground_state": ["The learned potential PET-MAD, first guess at the structure, which DFT may not use (5 atoms): 14 s on 4 vCPUs (AMD EPYC).", "r²SCAN single point, 11 runs: from 5 s (5 atoms, 432 k-points, light settings) to 28 s (10 atoms, 196 k-points, spin-polarised, light settings) on 4 vCPUs (AMD EPYC), summing to 1.9 min.", "r²SCAN single point, 3 runs (10 atoms, spin-polarised, light settings): from 14 s to 16 s (both of those: 240 k-points) on 16 vCPUs (AMD EPYC), summing to 46 s.", "r²SCAN relaxation, 2 runs (5 atoms): 7 s (200 k-points, 5 steps) and 18 s (480 k-points, 8 steps) on 4 vCPUs (AMD EPYC).", "r²SCAN relaxation (5 atoms, 1,125 k-points, 5 steps): 14 s on 16 vCPUs (AMD EPYC).", "r²SCAN single point with band energies (5 atoms, 576 k-points, bands at 408 k-points): 12 s on 4 vCPUs (AMD EPYC).", "Together these used 27 vCPU-minutes."]}}